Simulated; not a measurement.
{"formula": "Ba2PdSn", "space_group": "R3m", "property": "plasma frequency and Fermi velocity", "method": {"name": "r²SCAN+rVV10", "program": "The DFT code and BoltzTraP2 26.3.1", "known_error": "In our tests on 28 metals, its plasma frequencies missed the measured ones by 13% in the median and were mostly too high, most of all in the magnets Fe and FeSn, at 1.7 and 2.6 times the measured."}, "notes": ["BoltzTraP2 interpolated the bands from 144 irreducible k-points. The sums over the Fermi surface are at 300 K, without spin–orbit coupling. The plasma frequency is Drude's, unscreened. All electrons are taken to have one mean free path λ, which isn't calculated. Correlations that make electrons heavier are left out.", "These are the figures of the magnetic order that is given, and can change much with that order."], "caution": "The crystal's structure or ground state is in some doubt; see the notes after the results.", "values": {"plasma_frequency_eV": 2.49, "rms_fermi_velocity_1e5_m_per_s": 4.31, "resistivity_times_mean_free_path_1e-16_ohm_m2": 37.3, "lowest_plasma_frequency_eV": 1.57, "highest_plasma_frequency_eV": 2.84, "resistivity_times_mean_free_path_along_best_axis_1e-16_ohm_m2": 30.0, "resistivity_times_mean_free_path_along_worst_axis_1e-16_ohm_m2": 73.1, "spin_polarisation_of_current_percent": 27}, "structure": {"cell": {"a": 4.73, "c": 26.259}, "sites": [["Ba", "3a", 0, 0, 0], ["Ba", "3a", 0, 0, 0.1623], ["Pd", "3a", 0, 0, 0.4142], ["Sn", "3a", 0, 0, 0.7481]], "relaxed_in": "r²SCAN+rVV10", "starting_structure": "a calculated one from the Alexandria database"}, "ground_state": {"method": "r²SCAN+rVV10", "program": "dft", "energy_above_hull_meV_per_atom": 126, "magnetic_order": "ferromagnetic", "kind_of_order_is_decided_in_this_method": false}, "notes_on_the_results": {"notes": ["The plasma frequency is 2.84 eV in the ab plane and 1.57 along c, with a root mean square of 2.49.", "The resistivity times λ is 30.0 × 10⁻¹⁶ Ω m² in the ab plane and 73.1 along c, with a harmonic mean of 37.3.", "The mean plasma frequency is 1.98 eV for the majority spin and 1.50 eV for the minority spin, which add in squares. In these sums the two spins have 0.39 and 0.16 states per eV and atom, with root-mean-square velocities of 4.07 and 4.85 × 10⁵ m/s. With one relaxation time, the current's spin polarisation is 27%, in favour of the majority spin.", "The remaining notes are on the crystal's structure and ground state.", "The magnetic order is undecided, since no order with opposed spins was tried. DFT often gives a metal weak moments that the real one lacks, so this one's may not be real."]}, "run_times": {"this_property": ["r²SCAN+rVV10 single point with band energies, 3 runs (4 atoms, 1,372 k-points, spin-polarised): from 24 s (bands at 58 k-points) to 31 s (bands at 320 k-points) on 16 vCPUs (AMD EPYC), summing to 81 s.", "BoltzTraP2, band interpolation and Boltzmann transport, 2 runs (4 atoms, 7 bands): 6 s (58 irreducible k-points) and 6 s (144 irreducible k-points) on 4 vCPUs (AMD EPYC).", "Together these used 22 vCPU-minutes."]}}